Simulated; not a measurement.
{"formula": "ScFeP", "space_group": "P-62m", "property": "plasma frequency and Fermi velocity", "method": {"name": "r²SCAN", "program": "The DFT code and BoltzTraP2 26.3.1", "known_error": "In our tests on 28 metals, its plasma frequencies missed the measured ones by 13% in the median and were mostly too high, most of all in the magnets Fe and FeSn, at 1.7 and 2.6 times the measured."}, "notes": ["BoltzTraP2 interpolated the bands from 273 irreducible k-points. The sums over the Fermi surface are at 300 K, without spin–orbit coupling, averaged over magnetic domains. The plasma frequency is Drude's, unscreened. All electrons are taken to have one mean free path λ, which isn't calculated. Correlations that make electrons heavier are left out.", "These are the figures of the magnetic order that is given, and can change much with that order.", "The remaining notes are on the crystal's structure and ground state.", "r²SCAN puts the magnetic metals Cr, Fe and Co too low in energy beside many of their compounds, so one that has been made can seem unstable, most of all where that element is among its competing phases.", "A non-collinear magnetic order, of which none was calculated, may be lower.", "r²SCAN can give a metal moments that are too large, or that the real one lacks, and can choose the wrong order."], "caution": "The crystal's structure or ground state is in some doubt; see the notes after the results.", "structure": {"cell": {"a": 6.441, "c": 3.543}, "sites": [["Sc", "3f", 0.4079, 0, 0], ["Fe", "3g", 0.7563, 0, 0.5], ["P", "1a", 0, 0, 0], ["P", "2d", "1/3", "2/3", 0.5]], "relaxed_in": "r²SCAN", "starting_structure": "a calculated one from the Alexandria database"}, "values": {"plasma_frequency_eV": 2.28, "rms_fermi_velocity_1e5_m_per_s": 2.77, "resistivity_times_mean_free_path_1e-16_ohm_m2": 28.9, "lowest_plasma_frequency_eV": 1.51, "highest_plasma_frequency_eV": 3.31, "resistivity_times_mean_free_path_along_best_axis_1e-16_ohm_m2": 14.5, "resistivity_times_mean_free_path_along_worst_axis_1e-16_ohm_m2": 57.4, "spin_polarisation_of_current_percent": 1}, "ground_state": {"method": "r²SCAN", "program": "dft", "energy_above_hull_meV_per_atom": 106, "magnetic_order": "ferrimagnetic"}, "notes_on_the_results": {"notes": ["The plasma frequency is 1.51 eV in the ab plane and 3.31 along c, with a root mean square of 2.28.", "The resistivity times λ is 57.4 × 10⁻¹⁶ Ω m² in the ab plane and 14.5 along c, with a harmonic mean of 28.9.", "The mean plasma frequency is 1.62 eV for the majority spin and 1.60 eV for the minority spin, which add in squares. In these sums the two spins have 0.12 and 0.24 states per eV and atom, with root-mean-square velocities of 3.39 and 2.40 × 10⁵ m/s. With one relaxation time, the current's spin polarisation is 1%, in favour of the majority spin.", "The remaining notes are on the crystal's structure and ground state.", "Another structure of this formula, one built by analogy with a form of ScNiP, in space group Pnma, lies 44 meV per atom below the crystal.", "In its magnetic order, a distortion shifts atoms by up to 0.01 Å, which is averaged out in the structure that is given."]}, "run_times": {"this_property": ["r²SCAN single point with band energies, 3 runs (9 atoms, 896 k-points, spin-polarised): from 27 s (bands at 100 k-points) to 44 s (bands at 320 k-points) on 16 vCPUs (AMD EPYC), summing to 1.7 min.", "BoltzTraP2, band interpolation and Boltzmann transport, 2 runs (9 atoms, 10 bands): 5 s (100 irreducible k-points) and 5 s (273 irreducible k-points) on 4 vCPUs (AMD EPYC).", "Together these used 28 vCPU-minutes."]}}